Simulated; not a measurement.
{"formula": "Na3Bi", "space_group": "Fm-3m", "property": "infrared spectrum", "method": {"name": "r²SCAN+rVV10, from the harmonic vibrations at Γ and the Born charges, with the response to a field in r²SCAN", "program": "dft", "known_error": "In our tests of r²SCAN on 200 measured infrared and Raman lines of 41 crystals, half of the frequencies were within 1.6% and nine in ten within 7%, soft ones worst, but no intensity was compared with a measurement."}, "notes": ["By symmetry, the optical modes are T2g, seen in Raman spectra alone; and 2T1u, seen in infrared spectra alone.", "Only a few kinds of bond are examined in naming a mode's motion, so it may also stretch others.", "The lines are at their harmonic, transverse frequencies. Stability away from Γ wasn't calculated. Intensities are areas, averaged over directions and for a mole of the formula as it's written. A relative one has the largest as 100, and is null where symmetry forbids the line. Only the main shares of the kinetic energy are given.", "The remaining notes are on the crystal's structure and ground state.", "Without spin–orbit coupling, the gap in r²SCAN+rVV10 of a compound of Pb, Bi or Po can be far wider than the real one, as it is in PbTe and Bi₂Te₃.", "With spin–orbit coupling a gap in r²SCAN+rVV10 is usually too narrow, so it needn't be nearer the real one than the gap without."], "caution": "Some of these results are doubtful; see the notes after them.", "structure": {"cell": {"a": 7.564}, "sites": [["Na", "4a", 0, 0, 0], ["Na", "8c", 0.25, 0.25, 0.25], ["Bi", "4b", 0.5, 0.5, 0.5]], "relaxed_in": "r²SCAN+rVV10", "starting_structure": "a calculated one from the Materials Cloud three-dimensional crystals database, as copied in the data set Massive Atomic Diversity"}, "values": {"infrared_active_lines": 2, "strongest_line_cm-1": null}, "ground_state": {"method": "r²SCAN+rVV10", "program": "dft", "energy_above_hull_meV_per_atom": 10, "magnetic_order": "none"}, "notes_on_the_results": {"notes": ["In r²SCAN+rVV10 the least direct gap is only 0.27 eV, under our limit of 0.3 eV, below which the response to a field may not be converged. So the spectrum's numbers are only as calculated, and none but the number of lines counts as a value.", "The Born charges, as means over directions and each element's atoms, are 1.04 for Na and −3.13 for Bi. A line's dipole needn't follow from the mean Born charges, since their principal values run from 0.84 to 1.45 for Na. A flat surface's strongest phonon polariton, at which the permittivity is −1, lies at 116 cm⁻¹.", "Spin–orbit coupling closes the gap in r²SCAN+rVV10, so these values, which leave it out, may be far off.", "The remaining notes are on the crystal's structure and ground state.", "The crystal lies 10 meV per atom above another structure of this formula, a measured one (COD 1010291) in space group P6_3/mmc."]}, "run_times": {"this_property": ["r²SCAN+rVV10 finite-difference Γ-point phonons with their ground state, 2 runs (4 atoms): 15 s (7×7×7 k-mesh) and 25 s (11×11×11 k-mesh) on 16 vCPUs (Intel Xeon).", "r²SCAN DFPT permittivity and Born charges with their ground state (4 atoms, 7×7×7 k-mesh, 11×11×11 k-mesh for the density and further k-points of its own for the field's response): 52 s on 4 vCPUs (Intel Xeon).", "Together these used 14 vCPU-minutes."]}}